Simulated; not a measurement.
{"film": "Rh", "face": "Rh(111)", "precursor": "Rh(CH2CHCHCH2)Cp", "co_reactants": ["(CH3)2NNH2"], "abbreviations": {"CpH": "cyclopentadiene, C5H6", "Cp": "cyclopentadienyl, C5H5"}, "about": "A calculated cycle of thermal atomic layer deposition (ALD), in growth on one face of the film itself, so it says nothing of nucleation on another material. Its values are calculated, and use a measurement only where they say so. The precursor and the process may never have been tried, and volatility wasn't calculated. * marks an adsorbed species, (g) a gas and (s) a solid. Formulas show which atoms are joined, and no multiple bonds.", "caveat": "In rev-vdW-DF2's tests of this slab with Cl, CO and an adatom, a finer k-mesh than the energies' moved an energy of adsorption by up to 0.01 eV (0.6%), a wider cell (where the site was the same) by 0.04 eV (2.1%), and more held layers by 0.06 eV (3.0%), where the percentages are of those energies' mean size. The clean slab has no moment in rev-vdW-DF2, but r²SCAN+rVV10 has a magnetic state that is 3 meV an atom lower, which isn't used.", "series": ["Thermal ALD on Rh(111) with (CH3)2NNH2, in which the metal's precursor changes", "Thermal ALD on Rh(111) from Rh(CH2CHCHCH2)Cp, in which the co-reactant changes", "Thermal ALD from Rh(CH2CHCHCH2)Cp and (CH3)2NNH2, in which the film or its face changes"], "conditions": "Rh(CH2CHCHCH2)Cp at 10 Pa for 2 s, then (CH3)2NNH2 at 100 Pa for 10 s, each followed by 5 s in vacuum.", "method": {"slab": "The slab was cut from the crystal at rev-vdW-DF2's lattice (a = 3.811 Å), and is 6.6 Å thick, with its lowest 50% of atoms held.", "dft": "Plane-wave PAW DFT in our DFT code. Each adsorbed fragment and each step was calculated alone on a slab about 11 to 14 Å wide. Learned potentials proposed poses and paths, and rev-vdW-DF2 gave the structures and the adsorbates' harmonic vibrations. r²SCAN+rVV10, optB88-vdW and RPBE are single points on those. optB88-vdW is close kin to rev-vdW-DF2, so their agreement shows little. RPBE has no dispersion, and can leave a molecule unbound on those structures, which acts as a false barrier to its landing, so its kinetics means little for bulky precursors.", "network": "The steps were listed by rule: the loss of each ligand, the scissions of small fragments, chosen transfers of H and of ligands, and the ways to volatile products. A step outside that list may be faster. A metal complex or silane that any of our cycles doses is taken only in the pose in which it lands, even where a step makes it on the face. Some have a form that is lower by 0.2 to about 2 eV, so such a step can be far too slow. A larger ligand breaks down only by the one or two routes that a rough search with the learned potential PET-MAD found easiest, and takes H in one order. That choice matters: for one Ru precursor, adding other cycles' carbon fragments cut the growth 7 to 600 times, and the precursor's own deposition thousands of times.", "rates": "Harmonic transition-state theory, on the adsorbates' own modes less a saddle's lowest, with those under 50 cm⁻¹ raised to that, and ideal gases with their full entropy. There's no tunnelling, and equivalent paths count once. Diffusion and a molecule's landing in its adsorbed state are assumed to have no barrier. An atom joins or leaves a solid, with no barrier, as a bare adatom. On a flat face a lone one usually lies well above the solid, so the last ligand may leave more easily at a real step or island. A metal atom can also do so with one of the face's O, as at a kink, and in a further run with one halogen. Either can give etching, which may or may not be real. Where DFT's layers of a compound film's own elements, or of Al or Zn, gather into islands, atoms also pass straight between those and the solids, which can speed etching as well as growth, though a step's values are a lone adatom's. Other atoms first have to leave theirs.", "simulation": "Our own mean-field rate equations, with 15 sites a nm² and nothing fitted to measurements, ran from the clean face for up to 100 cycles. Residues can go on building up for thousands, so even a growth that isn't marked as still changing may later fall, or stop. By-products never return, one with a metal, Si or B but no C or H leaves no faster than its vapour pressure in that functional allows (where it isn't also a reactant, and the calculated solids and 100 Pa of O2 can make it up; RPBE's is often many powers of ten above the others', and can give false etching), and the face keeps its structure. In a cycle, residues stay on top and block the face, and a solid that their chemical potentials favour is only noted. The precursor was also run by itself, on the steps that all its cycles on this face share, and once more with its metal's carbides, nitrides, oxides and phosphides free to grow and one atomic layer of the film within reach. Any carbon of its own can also become graphite, with no barrier, in a third such run, and in no other. In those three its own O, and its N except on a nitride, are crowded as its other fragments are. No other solid has a surface of its own, so the model can miss the growth of an oxide that ends a real window. The cycles ended sooner only where they repeated exactly, or were very slow to integrate. Any others are marked as still changing if their deposit varied by over 5% plus 0.005 atoms a nm² in the last 30, unless they swing. A swing's mean can depend on the time steps. Bare foreign adatoms that are under 1e-20 a site name no solid, unless the face also holds islands of them, or bare carbon chains.", "crowding": "A fragment's binding weakens as in DFT's layers of it, or of one with the same two or more atoms other than H, and steeply beyond the densest, which a small cell can make too sharp for a large ligand. Any other, and NH3, is raised by the layer's spreading pressure times its van der Waals footprint, and if it's volatile by at most its binding. Any attraction in DFT's layers is left out, unless single atoms gather into islands. A gas with a calculated vapour pressure counts as volatile above 1e-4 Pa, a sharp switch that can itself start or stop the growth. Only this cycle's own layers lend their curves, so another cycle on this face may crowd the same fragment differently. A molecule that may lie on top of the layer takes almost no room, so one that evaporates slowly can pile up past a layer. A metal complex's saddle is raised as its reactants are, and any other by the mean of its two sides. There are no hydrogen bonds between unlike species, so NH3 and H2O are hindered too much. In 5678 of our rev-vdW-DF2 calculations of a fragment or a saddle in a layer of another, made after this rule was chosen, the mean rise was 0.52 eV, and 0.80 eV by this rule, whose mean error was 0.50 eV (77% of the rises' mean size). 40% of those layers were of O, CO, Cl or F, and 75% on pure metals. A full layer can jam, since a step's products need their whole size in it, which can give a false lack of growth. Growth can be very sensitive to those sizes: making one residue 7% smaller cut one cycle's a hundredfold, and giving fragments that differ only in H their own sizes, in place of one, moved some onsets by over 200 K, in several functionals alike. The model also assumes that H crowds only H, that bare metal atoms crowd only each other, that a co-reactant's own O, N, halogen, Si, B, Al or Zn species crowd only each other (but for O beside a halide or oxide precursor), and that all the rest crowd each other. In DFT's layers those groups do crowd each other. The assumption stands in for a real layer's defects and for reactions on top of it, so the groups' amounts can add up to more than a real face holds. One further run has a single group. Where a layer was calculated in two cells, and its lone fragment binds more strongly in the wider one than in the narrower, that gain counts as part of the crowding here, also for the fragments that take its curve, and so isn't in the printed steps."}, "checks_against_measurements": ["This model missed our pass mark against published processes (70% of each outcome right, and temperatures within 50 K, better than guessing their median and 75% in order). So did an earlier version, whose cases guided its changes. It ran at its own doses, on flat faces, and is fitted to no case, but wasn't built blind to any. Growth counted, self-limited or not, at any temperature that the paper tried, unless one foreign solid stayed favoured. The figures are rev-vdW-DF2's. Its new cases are too few for a pass. Of 6 processes that grew the metal, it grew it in 3, but all of those are just old cases with one more dose. In 6 that grew an oxide or a nitride, it grew no metal, but nothing else either. For 7 precursors, its temperatures of decomposition were a mean 219 K from the published ones (42% of the absolute temperature; +162 K with its sign), or 120 K (23%; +40 K) if their carbon can become graphite, against 85 K for guessing their median. Many of the published ones are only upper bounds, and one is disputed. On the old cases, which are no test of the changes, it grew the metal in 19 of the 24 that did (RPBE in 4, and rev-vdW-DF2 in 2 if every adsorbate crowds every other), and wrongly in 3 of the 11 that didn't. It was off by 78 K (16%; +58 K) in 18 lowest reported temperatures of growth, against 47 K for guessing, and by 267 K (50%; +255 K) in 8 of decomposition, or 126 K (24%; +37 K) with graphite, against 86 K. Temperatures outside 50 to 650 °C count as those ends, and without graphite 9 of the 15 precursors didn't decompose below 650 °C. Most of the processes that grew the metal burn the ligands of Ru, Rh or Ir, and none confirms the model's growth from a chloride, or of a silicide or an aluminide.", "Against the tabulated enthalpies of 26 whole reactions of 12 precursors (halides, carbonyls and RuO₄), for each molecule of precursor, the mean absolute error was 1.57 eV (47% of the mean size) in rev-vdW-DF2, 1.59 (47%) in r²SCAN+rVV10, 1.94 (57%) in optB88-vdW and 1.76 (52%) in RPBE. Every one was too far uphill in every method, so the methods' spread doesn't show this error. VASP repeated three of them in all but RPBE, and was a further 0.05 to 0.36 eV uphill (2% to 13% of the error). In rev-vdW-DF2, 93 differences between them of over 0.3 eV (5.1 on average) were 15% off, and 95% had the right sign. So rev-vdW-DF2 missed our pass mark (0.5 eV and 15%). For 3 that burn two precursors' ligands, the mean absolute error was 5.53 eV (8.9% of the mean size) in rev-vdW-DF2, 4.46 (7.1%) in r²SCAN+rVV10, 5.67 (9.1%) in optB88-vdW and 4.88 (7.8%) in RPBE. So rev-vdW-DF2 missed our pass mark (the same).", "Against 15 barriers of small molecules on Ru, Rh, Ir and NiAl, derived from measurements (three are those of functionals that match molecular beams, one of them RPBE), the mean absolute error was 0.41 eV (46% of the mean size) in rev-vdW-DF2, 0.50 (55%) in r²SCAN+rVV10, 0.35 (39%) in optB88-vdW and 0.16 (18%) in RPBE. On average rev-vdW-DF2 put the 7 from the gas 0.56 eV (77%) too low, the 5 splittings on the surface 0.29 eV (31%) too low and the 3 recombinations 0.28 eV (22%) too high. In rev-vdW-DF2, 29 differences between them of over 0.2 eV (0.87 on average) were 58% off, and 86% had the right sign. So rev-vdW-DF2 missed our pass mark (0.2 eV and 25%, with differences under 50% off and 85% right in sign). RPBE met it. Trends between faces are barely tested. No measured case had a halogen, a precursor or a large ligand, or was on Mo or a silicide.", "Against 9 binding energies of H, O and small molecules on Ru, Rh and Ir, derived from measurements, the mean absolute error was 0.33 eV (29% of the mean size) in rev-vdW-DF2, 0.49 (43%) in r²SCAN+rVV10, 0.33 (29%) in optB88-vdW and 0.29 (25%) in RPBE. In rev-vdW-DF2, all of them were too strong. RPBE's error is mostly that of NH₃ and two alkanes, which it binds too weakly or not at all. In rev-vdW-DF2, 7 differences between them of over 0.2 eV (0.61 on average) were 25% off, and 100% had the right sign. So rev-vdW-DF2 missed our pass mark (0.2 eV and 25%, with differences under 50% off and 85% right in sign). Trends between faces are barely tested. No measured case had a halogen, a precursor or a large ligand, or was on Mo or a compound."], "this_network": {"fragments": 92, "steps": {"with a saddle": 140, "with an estimated top": 1}, "layers": 14}, "how_steps_are_given": "Each functional's list is the reaction energy and the barrier (electronic, in eV), and log10 of the rate constant per second at 200, 300 and 400 °C. All are for the bare face, and count from reactants that lie apart, so crowding changes them. A rate is the constant times each reactant's coverage, and a landing's is for one site at its dose's pressure. The bonds and the prefactor are rev-vdW-DF2's, and the prefactor goes with the electronic barrier at 300 °C. The lists of fastest steps rank only scissions, chosen transfers and desorption, and not additions or most other reverse steps, which may be faster.", "cycle": {"simulation": "rev-vdW-DF2's at 400 °C", "outcome": "self-limited growth, with solid C favoured", "its last cycle's balance for each Rh atom, to two figures, without traces but with side reactions, which an endless supply of gas can make huge": "Rh(CH2CHCHCH2)Cp(g) + 22000 (CH3)2NNH2(g) → Rh(s) + 0.047 CH2CHCHCH2(g) + 770 CH3NCH2(g) + 42000 HCN(g) + 65000 H2(g) + 370 N2(g) + 24 NH3(g)", "route": "One closed route along that cycle's net flows, for one unit of Rh. Others run beside it, so its net reaction needn't be the balance.", "net": {"reaction": "Rh(CH2CHCHCH2)Cp(g) + 9 (CH3)2NNH2(g) → Rh(s) + 9 CH3NCH2(g) + 9 HCN(g) + 29/2 H2(g)", "electronic energy, and free energy at 200, 300 and 400 °C with each gas at 1 bar, in eV": {"rev-vdW-DF2": [15.43, -4.45, -7.71, -11.03], "r²SCAN+rVV10": [17.81, -2.08, -5.34, -8.65], "optB88-vdW": [14.01, -5.87, -9.13, -12.45], "RPBE": [11.69, -8.2, -11.46, -14.77]}, "agreement": "The functionals agree on the sign at 300 °C, where they differ by up to 6.12 eV, or 73% of its mean size.", "by_other_methods": {"about": "Enthalpy at 298 K, partly from measurement. The gases and the solid's free atoms are in each method, in Gaussians, with rev-vdW-DF2's vibrations. The atoms condense by their elements' measured enthalpies of sublimation (CRC Handbook, 2000), and a compound forms from its elements in rev-vdW-DF2. It has no spin–orbit coupling, whose lowering of a heavy atom would put deposition further downhill. No rate or simulation uses it. Against the tabulated enthalpies of 12 reductions of gaseous halides and oxides by H₂, the mean absolute error was 0.46 eV (20% of the mean size) in ωB97M-V, 0.55 (23%) in ωB97M(2) and 0.35 (15%) in CCSD(T). So ωB97M-V missed our pass mark (0.5 eV and 15%). On the 26 reactions by which the slabs' methods were checked, the mean absolute error was 0.72 eV (21% of the mean size) in ωB97M-V, 0.85 (25%) in ωB97M(2) and 0.32 (9.4%) in CCSD(T). On the 3 that burn ligands, the mean absolute error was 1.68 eV (2.7% of the mean size) in ωB97M-V, 1.68 (2.7%) in ωB97M(2) and 0.32 (2.1%) in CCSD(T) (on the 1 that gave a value). No scored case had Rh or Ir.", "enthalpy_at_25_°C_eV": {"CCSD(T)": 9.42, "ωB97M-V": 10.86, "ωB97M(2)": 10.67}}}, "doses": [{"dose": "Rh(CH2CHCHCH2)Cp", "sum": "Rh(CH2CHCHCH2)Cp(g) → Rh(s) + CCHCHCHC* + CCHCHC* + 3 H2(g)", "steps": [{"step": "Rh(CH2CHCHCH2)Cp(g) → Rh(CH2CHCHCH2)(Cp)*", "rev-vdW-DF2": [-2.83, 0.0, 3.7, 3.7, 3.7], "r²SCAN+rVV10": [-3.29, 0.0, 3.7, 3.7, 3.7], "optB88-vdW": [-2.8, 0.0, 3.7, 3.7, 3.7], "RPBE": [-0.57, 0.0, 3.7, 3.7, 3.5]}, {"step": "Rh(CH2CHCHCH2)(Cp)* → Rh(CH2CHCHCH2)* + (Cp)*", "rev-vdW-DF2": [-0.59, 0.0, 12.3, 12.3, 12.3], "r²SCAN+rVV10": [-0.69, 0.0, 12.3, 12.3, 12.3], "optB88-vdW": [-0.6, 0.0, 12.5, 12.5, 12.4], "RPBE": [-0.5, 0.0, 12.6, 12.6, 12.5], "bonds_at_the_saddle": "Rh–C 2.68 Å", "log10_prefactor": 12.3}, {"step": "(Cp)* → cyclo[CCHCHCHCH]* + H*", "rev-vdW-DF2": [0.69, 1.13, 2.8, 4.7, 6.0], "r²SCAN+rVV10": [0.66, 1.16, 2.6, 4.5, 5.9], "optB88-vdW": [0.74, 1.19, 2.3, 4.2, 5.6], "RPBE": [0.74, 1.19, 2.3, 4.2, 5.6], "bonds_at_the_saddle": "C–H 1.71 Å", "log10_prefactor": 14.7}, {"step": "Rh(CH2CHCHCH2)* → Rh(CH2CHCHCH)* + H*", "rev-vdW-DF2": [-0.21, 0.44, 9.5, 10.0, 10.4], "r²SCAN+rVV10": [-0.3, 0.39, 10.0, 10.5, 10.8], "optB88-vdW": [-0.1, 0.59, 7.9, 8.7, 9.3], "RPBE": [0.11, 0.63, 7.4, 8.3, 8.9], "bonds_at_the_saddle": "C–H 1.60 Å", "log10_prefactor": 13.9}, {"step": "cyclo[CCHCHCHCH]* → CHCHCHCHC*", "rev-vdW-DF2": [-0.57, 0.85, 4.3, 5.8, 6.9], "r²SCAN+rVV10": [-0.67, 0.87, 4.1, 5.6, 6.7], "optB88-vdW": [-0.51, 0.9, 3.8, 5.4, 6.5], "RPBE": [-0.5, 0.89, 3.9, 5.4, 6.6], "bonds_at_the_saddle": "C–C 1.98 Å", "log10_prefactor": 13.3}, {"step": "Rh(CH2CHCHCH)* → Rh* + CH2CHCHCH*", "rev-vdW-DF2": [0.23, 0.53, 7.6, 8.6, 9.2], "r²SCAN+rVV10": [0.28, 0.53, 7.5, 8.5, 9.2], "optB88-vdW": [0.24, 0.55, 7.3, 8.3, 9.0], "RPBE": [0.22, 0.6, 6.8, 7.9, 8.6], "bonds_at_the_saddle": "Rh–C 2.73 Å", "log10_prefactor": 13.2}, {"step": "CHCHCHCHC* → CCHCHCHC* + H*", "rev-vdW-DF2": [-0.23, 0.39, 10.6, 11.1, 11.6], "r²SCAN+rVV10": [-0.3, 0.35, 11.0, 11.5, 11.9], "optB88-vdW": [-0.21, 0.42, 10.2, 10.8, 11.3], "RPBE": [-0.27, 0.37, 10.8, 11.3, 11.7], "bonds_at_the_saddle": "C–H 1.50 Å", "log10_prefactor": 14.5}, {"step": "CH2CHCHCH* → CH2CHCHC* + H*", "rev-vdW-DF2": [-0.17, 0.39, 10.1, 10.7, 11.1], "r²SCAN+rVV10": [-0.27, 0.33, 10.7, 11.2, 11.5], "optB88-vdW": [-0.09, 0.47, 9.2, 9.9, 10.4], "RPBE": [-0.13, 0.43, 9.6, 10.2, 10.7], "bonds_at_the_saddle": "C–H 1.56 Å", "log10_prefactor": 14.1}, {"step": "CH2CHCHC* → CHCHCHC* + H*", "rev-vdW-DF2": [-0.03, 0.61, 7.8, 8.7, 9.3], "r²SCAN+rVV10": [-0.11, 0.59, 8.1, 8.9, 9.5], "optB88-vdW": [0.13, 0.73, 6.5, 7.6, 8.4], "RPBE": [0.15, 0.76, 6.3, 7.4, 8.2], "bonds_at_the_saddle": "C–H 1.62 Å", "log10_prefactor": 14.1}, {"step": "CHCHCHC* → CCHCHC* + H*", "rev-vdW-DF2": [-0.25, 0.33, 10.8, 11.2, 11.5], "r²SCAN+rVV10": [-0.31, 0.3, 11.0, 11.4, 11.7], "optB88-vdW": [-0.21, 0.38, 10.2, 10.7, 11.1], "RPBE": [-0.23, 0.36, 10.4, 10.9, 11.3], "bonds_at_the_saddle": "C–H 1.57 Å", "log10_prefactor": 14.1}, {"step": "2 H* → H2*, with no saddle by assumption", "times": "3", "note": "Many starts of H2* fell apart as they relaxed on the learned potential PET-MAD, so the simulation lets it split and rejoin with no saddle, beside any path that has one. DFT didn't test that.", "reaction_energy_eV": {"rev-vdW-DF2": 0.57, "r²SCAN+rVV10": 0.62, "optB88-vdW": 0.53, "RPBE": 0.53}}, {"step": "H2* → H2(g)", "times": "3", "rev-vdW-DF2": [0.47, 0.47, 9.4, 10.2, 10.7], "r²SCAN+rVV10": [0.65, 0.65, 7.4, 8.6, 9.3], "optB88-vdW": [0.39, 0.39, 10.3, 10.9, 11.3], "RPBE": [0.22, 0.22, 12.0, 12.3, 12.6], "log10_prefactor": 14.3}, {"step": "Rh* → Rh(s)", "reaction_energy_eV": {"rev-vdW-DF2": -1.55, "r²SCAN+rVV10": -1.62, "optB88-vdW": -1.47, "RPBE": -1.36}}]}, {"dose": "(CH3)2NNH2", "sum": "9 (CH3)2NNH2(g) + CCHCHCHC* + CCHCHC* → 9 CH3NCH2(g) + 9 HCN(g) + 23/2 H2(g)", "steps": [{"step": "(CH3)2NNH2(g) → (CH3)2NNH2*", "times": "9", "rev-vdW-DF2": [-1.7, 0.0, 5.0, 5.0, 4.9], "r²SCAN+rVV10": [-1.99, 0.0, 5.0, 5.0, 4.9], "optB88-vdW": [-1.72, 0.0, 5.0, 5.0, 4.9], "RPBE": [-0.36, 0.0, 3.1, 2.7, 2.4]}, {"step": "(CH3)2NNH2* → N(CH3)2* + NH2*", "times": "9", "rev-vdW-DF2": [-1.04, 0.38, 10.2, 10.8, 11.2], "r²SCAN+rVV10": [-1.17, 0.48, 9.1, 9.9, 10.4], "optB88-vdW": [-1.04, 0.33, 10.8, 11.3, 11.6], "RPBE": [-0.96, 0.33, 10.8, 11.3, 11.6], "bonds_at_the_saddle": "N–N 2.12 Å", "log10_prefactor": 14.1}, {"step": "CCHCHCHC* → CHCHCHC* + C*", "rev-vdW-DF2": [0.58, 1.68, -4.7, -1.6, 0.5], "r²SCAN+rVV10": [0.44, 1.68, -4.7, -1.7, 0.5], "optB88-vdW": [0.71, 1.69, -4.8, -1.8, 0.4], "RPBE": [0.76, 1.72, -5.2, -2.0, 0.2], "bonds_at_the_saddle": "C–C 2.31 Å", "log10_prefactor": 13.1}, {"step": "CHCHCHC* → CCHCHC* + H*", "values": "as above"}, {"step": "CCHCHC* → CHCHC* + C*", "times": "2", "rev-vdW-DF2": [0.54, 1.53, -2.7, 0.0, 2.0], "r²SCAN+rVV10": [0.39, 1.54, -2.8, 0.0, 1.9], "optB88-vdW": [0.56, 1.56, -3.1, -0.3, 1.7], "RPBE": [0.59, 1.58, -3.3, -0.4, 1.6], "bonds_at_the_saddle": "C–C 2.08 Å", "log10_prefactor": 13.5}, {"step": "N(CH3)2* → CH3NCH2* + H*", "times": "9", "rev-vdW-DF2": [-0.31, 0.45, 9.2, 9.8, 10.3], "r²SCAN+rVV10": [-0.35, 0.46, 9.1, 9.8, 10.3], "optB88-vdW": [-0.24, 0.54, 8.2, 9.1, 9.7], "RPBE": [-0.22, 0.53, 8.4, 9.2, 9.8], "bonds_at_the_saddle": "C–H 1.47 Å", "log10_prefactor": 13.8}, {"step": "CH3NCH2* → CH3NCH2(g)", "times": "9", "rev-vdW-DF2": [1.77, 1.77, -0.2, 2.9, 5.1], "r²SCAN+rVV10": [2.03, 2.03, -3.0, 0.6, 3.2], "optB88-vdW": [1.73, 1.73, 0.3, 3.3, 5.5], "RPBE": [0.65, 0.65, 11.7, 12.7, 13.1], "log10_prefactor": 18.5}, {"step": "CHCHC* → CHC* + CH*", "times": "2", "rev-vdW-DF2": [-0.07, 1.14, 2.0, 4.1, 5.5], "r²SCAN+rVV10": [-0.16, 1.19, 1.5, 3.6, 5.1], "optB88-vdW": [0.0, 1.17, 1.7, 3.8, 5.2], "RPBE": [-0.01, 1.18, 1.6, 3.7, 5.2], "bonds_at_the_saddle": "C–C 2.00 Å", "log10_prefactor": 14.1}, {"step": "CHC* → CH* + C*", "times": "2", "rev-vdW-DF2": [-0.45, 0.87, 3.6, 5.2, 6.3], "r²SCAN+rVV10": [-0.57, 0.85, 3.9, 5.4, 6.5], "optB88-vdW": [-0.45, 0.86, 3.7, 5.2, 6.3], "RPBE": [-0.42, 0.87, 3.6, 5.1, 6.3], "bonds_at_the_saddle": "C–C 2.29 Å", "log10_prefactor": 12.8}, {"step": "NH2* → NH* + H*", "times": "9", "rev-vdW-DF2": [-0.28, 0.91, 5.2, 6.6, 7.6], "r²SCAN+rVV10": [-0.34, 0.91, 5.1, 6.5, 7.6], "optB88-vdW": [-0.22, 0.98, 4.4, 6.0, 7.1], "RPBE": [-0.19, 1.01, 4.0, 5.7, 6.8], "bonds_at_the_saddle": "N–H 1.41 Å", "log10_prefactor": 14.6}, {"step": "NH* → H* + N*", "times": "9", "rev-vdW-DF2": [0.08, 1.17, 2.4, 4.3, 5.7], "r²SCAN+rVV10": [-0.01, 1.18, 2.2, 4.2, 5.6], "optB88-vdW": [0.15, 1.23, 1.8, 3.8, 5.3], "RPBE": [0.13, 1.2, 2.0, 4.0, 5.4], "bonds_at_the_saddle": "N–H 1.46 Å", "log10_prefactor": 14.6}, {"step": "CH* + N* → HCN*", "times": "4", "rev-vdW-DF2": [0.73, 1.59, -3.6, -0.6, 1.5], "r²SCAN+rVV10": [0.85, 1.72, -5.0, -1.8, 0.5], "optB88-vdW": [0.66, 1.6, -3.7, -0.7, 1.4], "RPBE": [0.63, 1.56, -3.2, -0.3, 1.7], "bonds_at_the_saddle": "C–N 1.80 Å", "log10_prefactor": 13.4}, {"step": "C* + N* → CN*", "times": "5", "rev-vdW-DF2": [0.47, 1.88, -6.2, -2.8, -0.4], "r²SCAN+rVV10": [0.58, 2.05, -8.1, -4.3, -1.6], "optB88-vdW": [0.36, 1.87, -6.2, -2.8, -0.3], "RPBE": [0.3, 1.81, -5.5, -2.2, 0.2], "bonds_at_the_saddle": "C–N 1.84 Å", "log10_prefactor": 13.7}, {"step": "CN* + H* → HCN*", "times": "5", "rev-vdW-DF2": [-0.02, 0.82, 4.6, 6.1, 7.2], "r²SCAN+rVV10": [0.11, 0.87, 4.0, 5.6, 6.8], "optB88-vdW": [-0.05, 0.84, 4.4, 5.9, 7.0], "RPBE": [-0.04, 0.81, 4.6, 6.1, 7.2], "bonds_at_the_saddle": "C–H 1.44 Å", "log10_prefactor": 13.3}, {"step": "HCN* → HCN(g)", "times": "9", "rev-vdW-DF2": [1.53, 1.53, 0.9, 3.6, 5.5], "r²SCAN+rVV10": [1.79, 1.79, -1.9, 1.4, 3.6], "optB88-vdW": [1.42, 1.42, 2.1, 4.7, 6.4], "RPBE": [0.79, 0.79, 8.8, 10.2, 11.1], "log10_prefactor": 17.1}, {"step": "2 H* → H2*", "times": "23/2", "rev-vdW-DF2": [0.57, 0.59, 7.6, 8.9, 9.8], "r²SCAN+rVV10": [0.62, 0.63, 7.1, 8.5, 9.4], "optB88-vdW": [0.53, 0.57, 8.1, 9.3, 10.1], "RPBE": [0.53, 0.55, 8.1, 9.3, 10.1], "bonds_at_the_saddle": "H–H 1.17 Å", "log10_prefactor": 14.1}, {"step": "H2* → H2(g)", "times": "23/2", "values": "as above"}]}]}, "competing_reactions": {"fastest_steps_of_each_reactant_and_ligand": {"Rh(CH2CHCHCH2)(Cp)*": [{"step": "Rh(CH2CHCHCH2)(Cp)* → Rh(CH2CHCHCH2)* + (Cp)*", "values": "as above"}, {"step": "Rh(CH2CHCHCH2)(Cp)* → Rh(cyclo[CCHCHCHCH])(CH2CHCHCH2)* + H*", "rev-vdW-DF2": [-0.86, 0.54, 8.0, 8.8, 9.4], "r²SCAN+rVV10": [-1.03, 0.54, 7.9, 8.8, 9.3], "optB88-vdW": [-0.76, 0.58, 7.6, 8.4, 9.1], "RPBE": [-0.59, 0.69, 6.4, 7.4, 8.2], "bonds_at_the_saddle": "C–H 1.60 Å", "log10_prefactor": 13.5}, {"step": "Rh(CH2CHCHCH2)(Cp)* → Rh(CH2CHCHCH)(Cp)* + H*", "note": "Its top is the highest of several saddles.", "rev-vdW-DF2": [-0.66, 0.63, 7.7, 8.6, 9.2], "r²SCAN+rVV10": [-0.72, 0.57, 8.3, 9.0, 9.6], "optB88-vdW": [-0.61, 0.76, 6.3, 7.4, 8.1], "RPBE": [-0.7, 0.95, 4.3, 5.7, 6.7], "bonds_at_the_saddle": "C–H 1.59 Å", "log10_prefactor": 14.1}, {"step": "Rh(CH2CHCHCH2)(Cp)* → Rh(CH2CHCHCH2)Cp(g)", "rev-vdW-DF2": [2.83, 2.83, -12.5, -7.3, -3.7], "r²SCAN+rVV10": [3.29, 3.29, -17.4, -11.3, -7.1], "optB88-vdW": [2.8, 2.8, -12.2, -7.0, -3.4], "RPBE": [0.57, 0.57, 11.6, 12.6, 13.1], "log10_prefactor": 17.6}], "(CH3)2NNH2*": [{"step": "(CH3)2NNH2* → N(CH3)2* + NH2*", "values": "as above"}, {"step": "(CH3)2NNH2* → CH3N(CH2)NH2* + H*", "rev-vdW-DF2": [-0.27, 0.7, 6.5, 7.6, 8.3], "r²SCAN+rVV10": [-0.35, 0.67, 6.8, 7.8, 8.5], "optB88-vdW": [-0.17, 0.81, 5.3, 6.6, 7.5], "RPBE": [-0.1, 0.85, 4.9, 6.2, 7.2], "bonds_at_the_saddle": "C–H 1.45 Å", "log10_prefactor": 13.7}, {"step": "(CH3)2NNH2* → (CH3)2NNH2(g)", "rev-vdW-DF2": [1.7, 1.7, 0.6, 3.6, 5.6], "r²SCAN+rVV10": [1.99, 1.99, -2.4, 1.1, 3.5], "optB88-vdW": [1.72, 1.72, 0.4, 3.4, 5.5], "RPBE": [0.36, 0.36, 13.0, 13.1, 13.1], "log10_prefactor": 18.5}], "CH2CHCHCH2*": [{"step": "CH2CHCHCH2* → CH2CHCCH2* + H*", "rev-vdW-DF2": [-0.04, 0.43, 9.8, 10.3, 10.7], "r²SCAN+rVV10": [-0.06, 0.43, 9.8, 10.3, 10.7], "optB88-vdW": [0.06, 0.53, 8.7, 9.5, 10.0], "RPBE": [0.1, 0.58, 8.2, 9.0, 9.6], "bonds_at_the_saddle": "C–H 1.61 Å", "log10_prefactor": 14.1}, {"step": "CH2CHCHCH2* → CH2CHCHCH* + H*", "rev-vdW-DF2": [-0.11, 0.5, 8.8, 9.5, 10.0], "r²SCAN+rVV10": [-0.14, 0.5, 8.7, 9.4, 9.9], "optB88-vdW": [-0.01, 0.6, 7.7, 8.6, 9.2], "RPBE": [0.05, 0.65, 7.2, 8.1, 8.8], "bonds_at_the_saddle": "C–H 1.59 Å", "log10_prefactor": 13.8}, {"step": "CH2CHCHCH2* → CH2CHCHCH2(g)", "rev-vdW-DF2": [2.32, 2.32, -6.1, -2.0, 1.0], "r²SCAN+rVV10": [2.73, 2.73, -10.5, -5.5, -2.1], "optB88-vdW": [2.23, 2.23, -5.2, -1.1, 1.7], "RPBE": [0.99, 0.99, 8.0, 9.7, 10.9], "log10_prefactor": 18.4}], "(Cp)*": [{"step": "(Cp)* → cyclo[CCHCHCHCH]* + H*", "values": "as above"}, {"step": "(Cp)* → CHCHCHCHCH*", "rev-vdW-DF2": [0.36, 1.14, 1.6, 3.6, 5.0], "r²SCAN+rVV10": [0.31, 1.17, 1.3, 3.3, 4.8], "optB88-vdW": [0.44, 1.2, 0.9, 3.0, 4.5], "RPBE": [0.47, 1.23, 0.6, 2.8, 4.3], "bonds_at_the_saddle": "C–C 1.99 Å", "log10_prefactor": 13.6}]}, "the_precursor_alone": {"about": "One dose and purge of the precursor on the clean face at 400 °C, in rev-vdW-DF2's simulation.", "gases_given_off_less_taken_up_per_nm2": {"H2(g)": 5.2, "Rh(CH2CHCHCH2)Cp(g)": -1.8, "CpH(g)": 0.04, "CH2CHCHCH2(g)": 0.021}, "left_on_each_nm2": {"CCHCHCHC*": 1.8, "CCHCHC*": 1.7}, "one_of_its_routes": "Rh(CH2CHCHCH2)Cp(g) → Rh(s) + CCHCHCHC* + CCHCHC* + 3 H2(g)", "steps": [{"step": "Rh(CH2CHCHCH2)Cp(g) → Rh(CH2CHCHCH2)(Cp)*", "values": "as above"}, {"step": "Rh(CH2CHCHCH2)(Cp)* → Rh(CH2CHCHCH2)* + (Cp)*", "values": "as above"}, {"step": "(Cp)* → CHCHCHCHCH*", "values": "as above"}, {"step": "Rh(CH2CHCHCH2)* → Rh(CH2CHCHCH)* + H*", "values": "as above"}, {"step": "Rh(CH2CHCHCH)* → Rh* + CH2CHCHCH*", "values": "as above"}, {"step": "CHCHCHCHCH* → CHCHCHCHC* + H*", "rev-vdW-DF2": [-0.25, 0.33, 10.6, 11.1, 11.4], "r²SCAN+rVV10": [-0.31, 0.31, 10.8, 11.2, 11.5], "optB88-vdW": [-0.2, 0.38, 10.0, 10.6, 11.0], "RPBE": [-0.22, 0.37, 10.2, 10.7, 11.1], "bonds_at_the_saddle": "C–H 1.57 Å", "log10_prefactor": 13.9}, {"step": "CHCHCHCHC* → CCHCHCHC* + H*", "values": "as above"}, {"step": "CH2CHCHCH* → CH2CHCHC* + H*", "values": "as above"}, {"step": "CH2CHCHC* → CHCHCHC* + H*", "values": "as above"}, {"step": "CHCHCHC* → CCHCHC* + H*", "values": "as above"}, {"step": "2 H* → H2*, with no saddle by assumption", "times": "3", "values": "as above"}, {"step": "H2* → H2(g)", "times": "3", "values": "as above"}, {"step": "Rh* → Rh(s)", "values": "as above"}]}, "by_thermodynamics": {"about": "Each reactant's most favourable overall reaction by itself or with the film, whatever its rate, among the calculated solids and this network's gases, by rev-vdW-DF2's free energy at 300 °C.", "Rh(CH2CHCHCH2)Cp": {"reaction": "Rh(CH2CHCHCH2)Cp(g) → Rh(s) + 25/4 C(s) + 11/4 CH4(g)", "electronic energy, and free energy at 200, 300 and 400 °C with each gas at 1 bar, in eV": {"rev-vdW-DF2": [-4.74, -5.7, -5.88, -6.05], "r²SCAN+rVV10": [-4.87, -5.83, -6.01, -6.18], "optB88-vdW": [-4.88, -5.84, -6.02, -6.19], "RPBE": [-3.77, -4.73, -4.91, -5.08]}, "agreement": "The functionals agree on the sign at 300 °C, where they differ by up to 1.11 eV, or 19% of its mean size."}, "(CH3)2NNH2": {"reaction": "(CH3)2NNH2(g) → N2(g) + 2 CH4(g)", "electronic energy, and free energy at 200, 300 and 400 °C with each gas at 1 bar, in eV": {"rev-vdW-DF2": [-1.71, -3.26, -3.54, -3.81], "r²SCAN+rVV10": [-1.76, -3.32, -3.59, -3.87], "optB88-vdW": [-1.83, -3.38, -3.66, -3.94], "RPBE": [-2.3, -3.86, -4.13, -4.41]}, "agreement": "The functionals agree on the sign at 300 °C, where they differ by up to 0.59 eV, or 16% of its mean size."}}, "decomposition_in_the_gas": {"method": "Single points in Gaussian bases in our DFT code, on PBE0-D3(BJ) structures, for the single steps that a search with the learned potential OrbMol-v2 found likeliest. Saddles have transition-state theory's rates, and bonds that break without one a ceiling, from rejoining at every collision. The rates are for 10 Pa of the vapour in 100 Pa of N2, and are forward ones alone, so less is lost where the products rejoin. Surfaces, chains and routes of several steps aren't counted, and can be far faster. Against 5 measured rates of silanes' and aluminium alkyls' eliminations at high pressure, the rates were off by a mean factor of 18.1 in ωB97M-V, 19.8 in PBE0-D3(BJ) and 86.0 in r²SCAN-D4. As free-energy barriers, in ωB97M-V, 8 differences between them of over 0.2 eV (0.68 on average) were 29% off, and 100% had the right sign. So ωB97M-V missed our pass mark (tenfold, with differences under 50% off and 85% right in sign). No transition metal's rate was checked, nor the slowing at low pressure. These rates aren't in the simulation.", "Rh(CH2CHCHCH2)Cp": {"fastest_at_400_°C": "Rh(CH2CHCHCH2)Cp → RhCp + CH2CHCHCH2", "doubts": ["Some of these results are doubtful; see the notes after them."], "log10 of a ceiling on the calculated channels' forward rate per second at 200, 300 and 400 °C": {"ωB97M-V": [-13.3, -7.4, -3.3], "PBE0-D3(BJ)": [-15.5, -9.2, -4.9], "r²SCAN-D4": [-17.8, -11.2, -6.5], "ωB97M(2)": [-20.0, -13.0, -8.1], "CCSD(T)": [-18.4, -11.7, -6.9]}, "notes_on_the_results": {"doubts": ["The fastest channel, Rh(CH2CHCHCH2)Cp → RhCp + CH2CHCHCH2, needs a change of spin, so its real rate may be lower by many powers of ten.", "ωB97M-V's energy of Rh(CH2CHCHCH2)Cp → RhCp + CH2CHCHCH2 is 47 kJ/mol below CCSD(T)'s 361 (both electronic), so the main value is unsure."]}}, "(CH3)2NNH2": {"fastest_at_400_°C": "(CH3)2NNH2 → N(CH3)2 + NH2", "log10 of a ceiling on the calculated channels' forward rate per second at 200, 300 and 400 °C": {"ωB97M-V": [-9.6, -4.9, -1.7], "PBE0-D3(BJ)": [-8.5, -4.0, -1.1], "r²SCAN-D4": [-6.3, -2.5, 0.1], "ωB97M(2)": [-10.2, -5.3, -2.0], "CCSD(T)": [-9.4, -4.7, -1.6]}}}}, "simulated_growth": {"about": "Simulated every 25 °C. Growth is the metal's atoms a nm² in the last cycle, and counts from 0.15. It's unlimited, as in chemical vapour deposition, if it's over 30 or if a dose of the precursor by itself still deposits over a quarter as much after 200 to 1,900 s of it, on the shared steps, which lack any traps or routes that this cycle's add. That deposit may then still be changing, by tenfold or more. What one reactant deposits otherwise is named at about that share, and etching is a net loss of the metal. Such rates assume an endless supply of gas. Self-limited growth needn't be saturated, since the cycle may clear the residues that stop a reactant by itself. A window is where growth is self-limited, the metal's share of the deposit is within 9 at.% of the film's, the precursor doesn't go on depositing with its residues, and no foreign solid is named. One is named only if it's favoured at the end of every dose (in unlimited growth, of the precursor's), among the elements and the incomplete set of compounds, nearly all binary, that were calculated. The face also has to hold over one atom a nm² of each of its foreign elements, even if only in whole ligands, so a solid may be favoured within a window too. Of several, the one that gains most for each of its atoms is named, though another may be more stable. Wherever growth passed those tests as self-limited, up to five cycles were also run with the precursor's dose 100 times as long, and likewise with that of any co-reactant with Al or Zn. The precursor's part of a deposit is its metal, and that co-reactant's is all the rest. Unless that part was then under 4.5 atoms a nm², or under 7.5 times the usual growth, whole runs followed with the dose 10 and 100 times as long, and one that swings gives its mean. A rise from one length to the next is steep if each usual dose's length adds over 0.15 atoms a nm², and over a quarter of the usual growth. Growth doesn't count as self-limited where that part passes 45 atoms a nm² (80 for the precursor on a metal, with a co-reactant of Si or B, or with one of Al or Zn where the precursor alone deposits under 0.15) with or after a steep rise, even if it then levels off. Where the hundredfold dose gave under 45, but over 13.5 and over 22.5 times the usual growth, a dose 1,000 times as long was run too, which counts only if its own rise is steep. All those runs start from the clean face, which a longer dose can poison sooner, so a rise can be missed. The amounts are given up to 400 °C, and not for the further runs. All four functionals put every checked deposition from a halide, a carbonyl or RuO4 too far uphill, by about half of its enthalpy's mean size, so a lack of growth, or etching, may be false even where they agree.", "doubt": "As the precursor lands, a ligand already lets go of much of its hold on the metal, so its binding includes that, and its first barriers aren't those of the whole molecule. Whether a search finds such a form is partly chance, and can make similar precursors' binding differ by over 2 eV. The precursor's carbon has no sink in the model's main runs, so any that stays shuts the face, and limits the growth by assumption. A lack of deposition by the precursor alone, or a window's upper end, is therefore no sign that it's stable. In the other limit, if its carbon can also become graphite with no barrier, which may be too easy, the precursor alone first goes on depositing at 450 °C in rev-vdW-DF2. Only bare C atoms and chains become graphite, so any other fragments can jam the face, and delay that by over 100 K.", "rev-vdW-DF2": {"outcomes": {"50 to 375 °C": "no growth of Rh, with solid C favoured", "400 to 575 °C": "self-limited growth, with solid C favoured", "600 to 650 °C": "unlimited growth, with solid C favoured"}, "°C": [100, 150, 200, 250, 300, 350, 400], "Rh in a cycle": [0, 0, 0, 0, 0, 0, 0.61], "Rh from the precursor alone, with no sink for its carbon": [0, 0, 0, 0, 0, 0, 0.0073], "Rh from the precursor alone, if its residues can form solids, and its carbon graphite, with no barrier": [0, 0, 0, 0, 0.0086, 0, 0], "C left in broken ligands by its first dose": [12, 13, 14, 15, 15, 16, 16], "at_375_°C_where_the_cycles_give_no_growth": {"left_on_each_nm2": {"N*": 4.4, "CCHCHCHC*": 4.0}, "most_limiting_step": "CCHCHCHC* → CHCHCHC* + C*, in the dose and purge of (CH3)2NNH2. Its barrier on the bare face is 1.68 eV. Made ten times faster both ways, it raises the growth a few cycles later from 0.00084 to 0.11, the most of 43 tried that pile up no residue. Over the last 20 of 200 more cycles the mean growth is 0.14 with that haste, and 0.00084 without."}}, "r²SCAN+rVV10": {"outcomes": {"50 to 425 °C": "no growth of Rh, with solid C favoured", "450 to 600 °C": "self-limited growth, with solid C favoured", "625 to 650 °C": "unlimited growth, with solid C favoured"}, "°C": [100, 150, 200, 250, 300, 350, 400], "Rh in a cycle": [0, 0, 0, 0, 0, 0.0051, 0], "Rh from the precursor alone, with no sink for its carbon": [0, 0, 0, 0, 0, 0, 0], "Rh from the precursor alone, if its residues can form solids, and its carbon graphite, with no barrier": [0, 0, 0, 0, 0.011, 0, 0], "still_changing_in_the_last_cycle": "375 °C", "C left in broken ligands by its first dose": [15, 15, 15, 16, 17, 17, 18], "at_400_°C_where_the_cycles_give_no_growth": {"left_on_each_nm2": {"N*": 4.6, "CCHCHCHC*": 4.0}, "most_limiting_step": "CCHCHCHC* → CHCHCHC* + C*, in the dose and purge of (CH3)2NNH2. Its barrier on the bare face is 1.68 eV. Made ten times faster both ways, it raises the growth a few cycles later from 0.00059 to 0.0073, the most of 41 tried that pile up no residue. Over the last 20 of 200 more cycles the mean growth is 0.011 with that haste, and 0.00059 without."}}, "optB88-vdW": {"outcomes": {"50 to 375 °C": "no growth of Rh, with solid C favoured", "400 to 550 °C": "self-limited growth, with solid C favoured", "575 to 650 °C": "unlimited growth, with solid C favoured"}, "°C": [100, 150, 200, 250, 300, 350, 400], "Rh in a cycle": [0.041, 0, 0, 0.012, 0, 0, 0.64], "Rh from the precursor alone, with no sink for its carbon": [0.015, 0, 0, 0, 0, 0, 0.0091], "Rh from the precursor alone, if its residues can form solids, and its carbon graphite, with no barrier": [0.015, 0, 0, 0, 0.0079, 0, 0], "still_changing_in_the_last_cycle": "275 °C", "C left in broken ligands by its first dose": [7.2, 12, 13, 14, 14, 14, 14], "at_375_°C_where_the_cycles_give_no_growth": {"left_on_each_nm2": {"N*": 5.3, "CCHCHCHC*": 4.0}, "most_limiting_step": "CCHCHCHC* → CHCHCHC* + C*, in the dose and purge of (CH3)2NNH2. Its barrier on the bare face is 1.69 eV. Made ten times faster both ways, it raises the growth a few cycles later from 0.0024 to 0.031, the most of 43 tried that pile up no residue. Over the last 20 of 200 more cycles the mean growth is 0.58 with that haste, and 0.0024 without."}}, "RPBE": {"outcomes": {"50 to 350 °C": "no growth of Rh, with solid C favoured", "375 to 650 °C": "self-limited growth"}, "°C": [100, 150, 200, 250, 300, 350, 400], "Rh in a cycle": [0, 0, 0, 0, 0.006, 0.12, 1.3], "Rh from the precursor alone, with no sink for its carbon": [0, 0, 0, 0, 0, 0, 0], "Rh from the precursor alone, if its residues can form solids, and its carbon graphite, with no barrier": [0, 0, 0, 0.0086, 0, 0.059, 1.7], "C left in broken ligands by its first dose": [4.3, 8.5, 9.8, 11, 10, 8.9, 7.5], "at_350_°C_where_the_cycles_give_no_growth": {"left_on_each_nm2": {"N*": 2.5, "CCHCHCHC*": 1.7, "C*": 0.8}, "most_limiting_step": "CCHCHCHC* → CHCHCHC* + C*, in the dose and purge of (CH3)2NNH2. Its barrier on the bare face is 1.72 eV. Made ten times faster both ways, it raises the growth a few cycles later from 0.12 to 0.35, the most of 27 tried that pile up no residue. Over the last 20 of 200 more cycles the mean growth is 0.51 with that haste, and 0.12 without."}}, "rev-vdW-DF2, if every adsorbate crowds every other": {"50 to 450 °C": "no growth of Rh, with solid C favoured", "475 °C": "self-limited growth, with solid C favoured", "500 to 600 °C": "self-limited growth", "625 to 650 °C": "unlimited growth, with solid C favoured"}}, "one_simulated_cycle": {"about": "Cycle 17 of rev-vdW-DF2's simulation at 400 °C, on each nm². Only the largest amounts are given.", "doses": [{"dose": "Rh(CH2CHCHCH2)Cp", "gases_given_off_less_taken_up": {"H2(g)": 1.2, "HCN(g)": 1.2, "Rh(CH2CHCHCH2)Cp(g)": -0.61, "CH2CHCHCH2(g)": 0.028, "CpH(g)": 0.011}, "left_after_its_purge": {"N*": 3.8, "CCHCHCHC*": 2.6, "CCHCHC*": 0.74, "C2*": 0.076}}, {"dose": "(CH3)2NNH2", "gases_given_off_less_taken_up": {"H2(g)": 39000, "HCN(g)": 26000, "(CH3)2NNH2(g)": -13000, "CH3NCH2(g)": 470, "N2(g)": 220, "NH3(g)": 14, "CH2NH(g)": 0.01}, "left_after_its_purge": {"N*": 4.0, "CCHCHCHC*": 2.0, "CN*": 0.92, "C*": 0.34, "CCHCHC*": 0.16}}]}, "simulated_window_up_to_400_°C": {"rev-vdW-DF2": "none", "r²SCAN+rVV10": "none", "optB88-vdW": "none", "RPBE": "375 to 400 °C", "agreement": "The functionals disagree on whether there is one.", "rev-vdW-DF2, if every adsorbate crowds every other": "none", "what the precursor's own deposition leaves of each window if its carbon can also become graphite with no barrier": {"RPBE": "375 °C"}, "self-limited growth, without the window's other conditions": {"rev-vdW-DF2": "400 °C", "r²SCAN+rVV10": "none", "optB88-vdW": "400 °C", "RPBE": "375 to 400 °C"}}}